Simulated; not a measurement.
{"formula": "Sc4HfGa5", "space_group": "P4/mmm", "property": "electric field gradients and quadrupole couplings", "method": {"name": "r²SCAN", "program": "dft", "known_error": "In our tests on 74 crystals, none a known magnet or with a U, 83 quadrupole couplings lay typically 10% from the measured ones, but small ones can be far off, and in four salts with nearly degenerate d orbitals Fe's Mössbauer splittings were mostly 1.6 to 3 times too large."}, "notes": ["The gradients are for atoms at rest. Vzz is the tensor's principal value of largest size. A coupling is the size of eQVzz/h, for the isotope's tabulated quadrupole moment Q (Stone, IAEA, INDC(NDS)-0833, 2021). A site's number counts its element's sites in the structure's order.", "Spin–orbit coupling is left out, which can move the gradients at and beside Hf. In our tests it moved some heavy elements' by next to nothing, and Bi's in Bi₂Se₃ by over half.", "The gradients are those of the magnetic state, whose order, uneven filling of the orbitals or slight distortion can give a site a gradient or an asymmetry that the structure's symmetry forbids. Where it makes a site's atoms differ, the largest is given. An NQR line leaves out the hyperfine field of that order, which would split it."], "caution": "Some of these results are doubtful; see the notes after them.", "structure": {"cell": {"a": 3.043, "c": 19.925}, "sites": [["Sc", "2g", 0, 0, 0.1991], ["Sc", "2g", 0, 0, 0.4], ["Hf", "1a", 0, 0, 0], ["Ga", "1d", 0.5, 0.5, 0.5], ["Ga", "2h", 0.5, 0.5, 0.0992], ["Ga", "2h", 0.5, 0.5, 0.2999]], "relaxed_in": "r²SCAN", "starting_structure": "a calculated one from the Alexandria database"}, "values": {"sites": {"Sc1": {"Vzz_1e21_V_per_m2": 0.21, "asymmetry": 0.0, "isotope": "45Sc", "quadrupole_coupling_size_MHz": 1.11, "highest_NQR_line_MHz": 0.238}, "Sc2": {"Vzz_1e21_V_per_m2": 0.26, "asymmetry": 0.0, "isotope": "45Sc", "quadrupole_coupling_size_MHz": 1.38, "highest_NQR_line_MHz": 0.296}, "Hf": {"Vzz_1e21_V_per_m2": 11.3, "asymmetry": 0.0, "isotope": "177Hf", "quadrupole_coupling_size_MHz": 919, "highest_NQR_line_MHz": 197}, "Ga1": {"Vzz_1e21_V_per_m2": -8.28, "asymmetry": 0.0, "Vzz_axis": "along c", "isotope": "69Ga", "quadrupole_coupling_size_MHz": 34.2, "highest_NQR_line_MHz": 17.1}, "Ga2": {"Vzz_1e21_V_per_m2": -8.54, "asymmetry": 0.0, "Vzz_axis": "along c", "isotope": "69Ga", "quadrupole_coupling_size_MHz": 35.3, "highest_NQR_line_MHz": 17.7}, "Ga3": {"Vzz_1e21_V_per_m2": -8.21, "asymmetry": 0.0, "Vzz_axis": "along c", "isotope": "69Ga", "quadrupole_coupling_size_MHz": 33.9, "highest_NQR_line_MHz": 17.0}}}, "ground_state": {"method": "r²SCAN", "program": "dft", "energy_above_hull_meV_per_atom": 72, "magnetic_order": "antiferromagnetic", "kind_of_order_is_decided_in_this_method": false}, "notes_on_the_results": {"notes": ["By Löwdin's projections, Ga1's p orbital along the axis of Vzz holds 1.00 electrons, and the two across it 0.76 each on average; Ga2's p orbital along the axis of Vzz holds 0.97 electrons, and the two across it 0.74 each on average; Ga3's p orbital along the axis of Vzz holds 1.00 electrons, and the two across it 0.76 each on average. These counts move charge from anions to cations, so they compare only between sites with like neighbours, and to about 0.03 electron. In our tests such counts followed large changes of a gradient, but not always those of about 10%.", "At Sc1, Sc2 and Hf, a coarser mesh of k-points may change the gradient by up to a quarter, or by 0.04 × 10²¹ V/m² where it is small.", "The remaining notes are on the crystal's structure and ground state.", "The magnetic order is undecided, since the lowest states are too close to rank with confidence. DFT often gives a metal weak moments that the real one lacks, so this one's may not be real."]}, "run_times": {"this_property": ["r²SCAN single point with electric field gradients, 2 runs (10 atoms, spin-polarised): 65 s (1,024 k-points) and 1.8 min (2,166 k-points) on 16 vCPUs (AMD EPYC).", "r²SCAN single point (10 atoms, 512 k-points, spin-polarised): 50 s on 16 vCPUs (AMD EPYC).", "Together these used 60 vCPU-minutes."]}}